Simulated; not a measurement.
{"formula": "TiW4Si10", "space_group": "I4/mmm", "property": "orbital make-up of the electronic states", "method": {"name": "r²SCAN, with Löwdin's projections of the states", "program": "our DFT code", "known_error": "In our tests on 61 crystals, our DFT code and VASP agreed within 0.05 eV on a centre and 1 point on a share nine times in ten, but another choice of orbitals often changes a share by 10 to 60% of itself, and typically moves a centre by 0.1 eV, or by 0.3 for an early metal's d and 0.7 for a metal's p."}, "notes": ["Our DFT code projects the states on free atoms' orbitals, made orthogonal by Löwdin's method, and our own script averages over energy, so counts and shares are approximate.", "A shell's centre is the mean energy of the middle 80% of its filled states, over all its element's atoms, and its marks are the means around their 10% and 90% points. Its count includes its share of the bonds, so a formally empty shell has one too.", "Energies are from the Fermi level, and states are counted down to −17 eV. A shell may have gaps between its marks, so its centre is a mean and needn't be a level. Weight in a distant band can pull a mark far out, and the centre too.", "Densities of states are of both spins, and are converged to about 5%, except beside narrow peaks and in dips. Those at the Fermi level are averaged over about 0.1 eV, so beside a steep edge they take in its tail.", "The rest of the states lies in shells that aren't named, such as most elements' outer s, or in no orbital, as between the atoms. Most metals' empty p shells aren't projected on, so their neighbours' counts and shares take in part of that weight.", "These states are calculated without spin–orbit coupling, which would split W 5d."], "values": {"filled_shells": {"Ti 3d": {"electrons_per_atom": 3.2, "centre_eV": -1.8, "lower_mark_eV": -6.2, "upper_mark_eV": -0.5}, "W 5d": {"electrons_per_atom": 5.4, "centre_eV": -3.23, "lower_mark_eV": -7.8, "upper_mark_eV": -1.0}, "Si 3p": {"electrons_per_atom": 2.7, "centre_eV": -4.76, "lower_mark_eV": -10.1, "upper_mark_eV": -1.6}}, "states_at_the_fermi_level_per_eV_per_atom": 0.17, "mean_states_per_eV_per_atom_in_ranges_from_the_fermi_level": {"−1.5 to 0 eV": 0.36, "−0.3 to 0 eV": 0.17, "0 to 0.3 eV": 0.17, "0 to 1.5 eV": 0.2}, "shares_at_the_fermi_level_percent": {"W 5d": 40, "Ti 3d": 33, "Si 3p": 20, "the rest": 7}, "states_at_the_fermi_level_per_eV_per_atom_of_its_element": {"Ti 3d": 0.82, "W 5d": 0.25, "Si 3p": 0.05}}, "structure": {"cell": {"a": 3.204, "c": 39.471}, "sites": [["Ti", "2a", 0, 0, 0], ["W", "4e", 0, 0, 0.2005], ["W", "4e", 0, 0, 0.3985], ["Si", "4e", 0, 0, 0.0675], ["Si", "4e", 0, 0, 0.1338], ["Si", "4e", 0, 0, 0.2668], ["Si", "4e", 0, 0, 0.3324], ["Si", "4e", 0, 0, 0.4654]], "relaxed_in": "r²SCAN", "starting_structure": "a calculated one, made by putting other elements into a structure from the Materials Project or the Crystallography Open Database and relaxing it with the learned potential PET-OMat"}, "ground_state": {"method": "r²SCAN", "program": "our DFT code", "energy_above_hull_meV_per_atom": 30, "magnetic_order": "none"}, "notes_on_the_results": {"notes": ["Within 1.5 eV of the Fermi level the density of states, per eV and atom and averaged over about 0.1 eV, is highest (0.61) at the lower end of that range. Within 1.5 eV of the Fermi level it is lowest (0.15) at +0.45 eV."]}, "run_times": {"this_property": ["Our DFT code, r²SCAN single point with density of states (15 atoms, 11×11×11 k-mesh, 21×21×21 k-mesh for the density of states): 61 s on 16 vCPUs (AMD EPYC)."]}}